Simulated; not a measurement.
{"formula": "NaHg2OsO4", "space_group": "I-4m2", "property": "Bader charges", "method": {"name": "r²SCAN+rVV10, with Bader's analysis of the density", "program": "our DFT code", "known_error": "In our tests on over 100 crystals, our DFT code's and VASP's mean charges of an element differed by 0.01 e in the median, and by about 0.3 e at most, in perchlorates, where our DFT code's match a calculation with all the electrons."}, "notes": ["Sites are numbered by element in the order of the structure's list, and are given only where an element's atoms differ by 0.05 e or more.", "A Bader charge is not an oxidation state: in a salt it's usually smaller, and in an alloy it also counts how the atoms share the space.", "Our own script averages the atoms' charges, and gives any maximum of the density on a bond between two like atoms of a non-metal or metalloid to those atoms.", "The values leave out spin–orbit coupling.", "The remaining notes are on the crystal's structure and ground state.", "Without a U, the gap in r²SCAN+rVV10 of a compound with moments on an open d shell can be several times too narrow.", "The magnetic orders were compared without spin–orbit coupling, which is strong on Os, and can change which is lowest.", "r²SCAN+rVV10 can choose the wrong magnetic order, or give one to a crystal that really has none."], "values": {"mean_charges_e": {"Na": 0.9, "Hg": 0.05, "Os": 2.6, "O": -0.9}, "charges_of_unlike_sites_e": {"Hg1": 0.02, "Hg2": 0.09}, "mean_basin_volumes_Å3": {"Na": 8.9, "Hg": 42.0, "Os": 12.9, "O": 18.4}}, "structure": {"cell": {"a": 6.73, "c": 7.916}, "sites": [["Na", "2a", 0, 0, 0], ["Hg", "2b", 0, 0, 0.5], ["Hg", "2c", 0, 0.5, 0.25], ["Os", "2d", 0, 0.5, 0.75], ["O", "8i", 0.296, 0, 0.1153]], "relaxed_in": "r²SCAN+rVV10", "starting_structure": "a calculated one from the Alexandria database"}, "ground_state": {"method": "r²SCAN+rVV10", "program": "our DFT code", "energy_above_hull_meV_per_atom": 168, "magnetic_order": "antiferromagnetic"}, "run_times": {"this_property": ["Our DFT code, r²SCAN+rVV10 single point with Bader charges (16 atoms, 256 k-points, spin-polarised): 45 s on 16 vCPUs (Intel Xeon)."]}}